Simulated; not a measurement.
{"formula": "C12H16CaK2N12O16", "space_group": "C2/m", "property": "point defect", "of": {"defect": "La on Ca's site"}, "method": {"name": "r²SCAN+rVV10 supercell at one k-point, searched from several starting structures in PBEsol, corrected for its size, and set against HSE06's band edges", "program": "VASP 6.6.1, with our DFT code for the band edges and the permittivity, and pydefect 0.10.1 for the correction"}, "notes": ["Charges from +1 to −1 were calculated, in a supercell of 118 atoms whose images lie 10.5 Å apart. There, at one mean-value k-point, away from Γ, VASP relaxed ten defect structures with PBEsol, and then, with r²SCAN+rVV10, the best at each charge that the defect held. A relaxation stops, often at its first step in the second functional, once it is predicted to gain under 4 meV more in the first or 8 meV in the second, and that gain is counted. One that runs out of steps may have up to 50 meV left. The size correction (after Kumagai and Oba) uses a static permittivity of 4.0 to 9.0 by axis.", "The remaining notes are on the crystal's structure and ground state.", "The gap in r²SCAN+rVV10 is typically 20 to 30% too narrow, by our tests."], "caution": "Some of these results are doubtful; see the notes after them.", "structure": {"cell": {"a": 10.487, "b": 16.267, "c": 6.841, "beta": 97.97}, "sites": [["K", "4i", 0.3602, 0, 0.2213], ["Ca", "2a", 0, 0, 0], ["C", "4g", 0, 0.3208, 0], ["C", "4h", 0, 0.3141, 0.5], ["C", "8j", 0.1024, 0.1832, 0.5909], ["C", "8j", 0.1032, 0.1901, 0.0906], ["O", "4g", 0, 0.3962, 0], ["O", "4h", 0, 0.3894, 0.5], ["O", "4i", 0.1058, 0, 0.3318], ["O", "4i", 0.1923, 0, 0.8579], ["O", "8j", 0.1997, 0.1476, 0.676], ["O", "8j", 0.1999, 0.1538, 0.1748], ["N", "4g", 0, 0.1489, 0], ["N", "4h", 0, 0.1414, 0.5], ["N", "8j", 0.1009, 0.2681, 0.59], ["N", "8j", 0.1005, 0.2751, 0.0911], ["H", "8j", 0.0753, 0.0482, 0.398], ["H", "8j", 0.1787, 0.2986, 0.6681], ["H", "8j", 0.1776, 0.306, 0.1687], ["H", "8j", 0.2018, 0.0487, 0.7766]], "relaxed_in": "r²SCAN+rVV10", "starting_structure": "a measured one from the Crystallography Open Database"}, "values": {"host_band_gap_eV": 6.2, "stable_charges": [1, 0], "further_charges_may_be_stable": true, "transition_levels": [{"charges": "+1/0", "above_valence_band_eV": 4.62, "below_conduction_band_eV": 1.59, "kind": "electron localised at the defect"}], "formation_energy_with_fermi_level_at_valence_band_top_eV": {"+1": -2.31, "0": 2.31}, "formation_energy_with_fermi_level_in_mid_gap_eV": 0.79, "growth_for_these_energies": {"chemical_potentials_from_elements_at_0_K_eV": {"La": -7.25, "Ca": -5.66}, "in_equilibrium_with": ["elemental C", "solid CaCO₃ from the Materials Project", "solid C₃H₃O₃N₃ from the Materials Project", "solid NH₄CH₂O₂N from the Materials Project", "solid KC₃H₂O₃N₃·H₂O", "solid K₂C₃O₃N₃H", "solid KLa(CO₃)₂ (structure by analogy)"]}, "unpaired_electrons": {"+1": 0, "0": 1}, "capture_of_a_carrier": {"charge_before": 0, "captures": "hole", "zero_phonon_line_eV": 4.61, "relaxation_energy_eV": 1.8, "mean_phonon_energy_meV": 119, "huang_rhys_factor": null, "classical_barrier_to_nonradiative_capture_eV": 1.11, "emission_peak_if_radiative_eV": 2.82, "emission_width_at_300_K_eV": 1.1}}, "ground_state": {"method": "r²SCAN+rVV10", "program": "our DFT code", "energy_above_hull_meV_per_atom": 6, "magnetic_order": "none"}, "notes_on_the_results": {"notes": ["Aligned by the mean electrostatic potential, HSE06's valence-band top lies 0.70 eV below r²SCAN+rVV10's, and its conduction-band bottom 0.47 eV above r²SCAN+rVV10's, whose gap is 5.03 eV with the supercell's settings. Unless it is said below, a deep level stays put while those edges move, so its depth changes by that edge's shift.", "At the level (+1/0) the electron is localised on and around one C (one with 2 N and 1 O neighbours). Its energy is taken from the orbital that it fills, in the distorted cell with that orbital empty, since r²SCAN would spread it out, and moves with the conduction-band bottom from r²SCAN to HSE06. It isn't known whether the defect can turn negative, since no starting structure put a second electron into the first one's distortion.", "At a charge of +1, it has 6 O at 2.45 to 2.83 Å, 2 N at 2.50 Å and 4 H at 2.89 to 2.97 Å, where Ca had 4 O at 2.36 to 2.38 Å, 2 N at 2.42 Å and 6 H at 2.84 to 2.89 Å (of which 2 H are now 3.05 Å away), and lies 0.6 Å off the site. At a charge of 0 the defect has the localised electron. 42% of its orbital is on one C, with 19% on one O and 18% in all on two N nearby. The C's bond to O, of 1.26 Å, lengthens by 0.08 Å, and its 2 bonds to N, of 1.36 Å, lengthen by 0.07 Å. The C moves 0.30 Å out of the plane of those three.", "By these energies the crystal can't form from H₂, N₂ and O₂ at 1000 K and 1 bar (−0.71 eV for H, −1.03 eV for N and −1.10 eV for O), so, of the growths that its competing phases allow, the one that needs the least of those gases is taken, whether or not it is the best. These energies put the crystal 4 meV per atom above its competing phases of other formulas, which is within the functional's error, so it is taken as level with them, which narrows the chemical potentials' range or fixes them.", "At a charge of 0 the defect can capture a hole from the valence-band top, which frees 4.61 eV. The atoms then move, by 3.1 amu^½ Å in mass-weighted distance, and give 1.80 eV to phonons, so the emission peaks at 2.82 eV. Of that relaxation, 0.34 eV is the correction for the cell's size, mostly for the ions' polarisation beyond it. The motion and its forces are only those within the cell. By the forces that set off that motion, the phonons' mean energy is 119 meV, and so the Huang–Rhys factor is 15. That makes the band 1.09 eV wide at half its height in the cold, and 1.10 eV at 300 K. The two states' parabolas cross 1.1 eV up, which is the classical barrier to capture without light. Any error in HSE06's gap passes into these energies. Stiff modes rule the phonons' mean energy, and far softer ones the atoms' motion, so that Huang–Rhys factor can't be trusted. The hole is taken from its band's edge, though by this method it first traps itself in this crystal, by 0.64 eV, which would lower the zero-phonon line by as much. In our tests in GaN, this method's emission peaks were 0.15 to 0.9 eV too low.", "Where La has a partly filled d or f shell, its levels are less sure, since r²SCAN misplaces such a shell. At a charge of −1 the extra electrons spread widely from each of the search's usual starting structures that settled in PBEsol, whose conduction band lies too low. So four distorted starting structures were relaxed again at a k-point where that band lies 0.12 eV higher. None gave a settled structure with those electrons localised in the gap. A DX centre isn't ruled out.", "By this method an electron also traps itself in the perfect crystal, by 0.90 eV, so no more than the rest of its depth binds it to the defect.", "With the Fermi level less than 2.31 eV above the valence-band top its energy is below zero, so it would form until it had pushed the Fermi level back.", "Only the nearest neighbours are listed, so longer bonds may be left out. HSE06 often makes so wide a gap too narrow, by a few tenths of an eV or, in the widest, by over 2 eV, so levels may lie further from one edge or both than is given, and one just inside the true gap may be missed. The edges' error also passes into the formation energies of charged states, and of those with a shallow or localised carrier."], "on_the_method": {"known_error": "Twenty donors' levels were 0.15 eV from measured ones on average, but the seven deeper than 0.1 eV were 0.4 off and the worst 1.4; formation energies were 0.5 eV off for Schottky and Frenkel pairs, nearly all in halides, and a like calculation of neutral oxygen vacancies was 0.8 eV off."}}, "run_times": {"this_property": ["Our DFT code, r²SCAN single point, 2 runs (59 atoms): 14 s (24 k-points) and 21 s (80 k-points) on 16 vCPUs (AMD EPYC).", "Our DFT code, r²SCAN single point with band energies, 3 runs (59 atoms): from 17 s (24 k-points, bands at 32 k-points) to 23 s (36 k-points, bands at 4 k-points) on 16 vCPUs, summing to 62 s.", "Our DFT code, HSE06 single point with band energies (59 atoms, 12 k-points, bands at 3 k-points): 5.1 min on 16 vCPUs (Intel Xeon).", "Our DFT code, r²SCAN DFPT Γ-point phonons, permittivity and Born charges with their ground state (59 atoms, 24 k-points, further k-points of its own for the field's response): 4.2 min on 16 vCPUs (Intel Xeon).", "pydefect, finite-size charge corrections, 16 runs: 2 to 5 s each on 4 vCPUs (AMD EPYC), summing to 46 s.", "Its runs, timed or not, include those on the perfect crystal, and any on an element, but not those behind its hull of competing phases."]}}